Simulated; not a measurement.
{"formula": "Eu5(BO3)3Cl", "space_group": "C222_1", "property": "effective masses", "method": {"name": "r²SCAN without spin–orbit coupling or phonons, as the bare bands' conductivity masses, averaged over each edge's carriers at 300 K", "program": "The DFT code and BoltzTraP2 26.3.1", "known_error": "We have no test on magnets or on bands as narrow as its holes', whose masses depend strongly on the functional, and whose real carriers often hop as small polarons."}, "notes": ["A carrier's mass is the harmonic mean over directions.", "The distance to the next band is the least at one k-point, among the states within 0.1 eV of the edge.", "A density-of-states mass is that of one band with both spins which would hold as many carriers.", "Spin–orbit coupling on its heavy atoms can change the masses markedly.", "The moments are held in their order, which a real crystal may have lost at 300 K. Another order, even of nearly the same energy, can halve or double a heavy mass.", "Values are capped at 50 mₑ. A heavier mass is only rough, and the interpolation's noise can make it far too light.", "r²SCAN puts europium's filled 4f states too high, so the holes here may be theirs where a real crystal's aren't.", "Coordinates of k are in the reciprocal axes of the conventional cell.", "The remaining notes are on the crystal's structure and ground state.", "r²SCAN can make the volume of a compound of divalent Eu 5% too small.", "r²SCAN puts europium's filled 4f states too high, so the real gap may be much wider than r²SCAN's.", "r²SCAN can choose the wrong magnetic order, or give one to a crystal that really has none."], "caution": "Some of these results are doubtful; see the notes after them.", "structure": {"cell": {"a": 9.958, "b": 14.168, "c": 7.365}, "sites": [["Eu", "4a", 0.238, 0, 0], ["Eu", "4b", 0, 0.3645, 0.25], ["Eu", "4b", 0, 0.6372, 0.25], ["Eu", "8c", 0.1325, 0.1272, 0.5616], ["B", "4a", 0.6289, 0, 0], ["B", "8c", 0.1988, 0.2129, 0.9698], ["O", "4a", 0.4891, 0, 0], ["O", "8c", 0.1196, 0.147, 0.8848], ["O", "8c", 0.1469, 0.3005, 0.0117], ["O", "8c", 0.1676, 0.3074, 0.5096], ["O", "8c", 0.1952, 0.4994, 0.1638], ["Cl", "4b", 0, 0.0507, 0.25]], "relaxed_in": "r²SCAN", "starting_structure": "a calculated one from the Materials Project"}, "values": {"electron_mass_mₑ": 0.73, "electron_masses_by_direction_mₑ": {"along c": 0.66, "along b": 0.74, "along a": 0.82}, "electron_density_of_states_mass_mₑ": 0.46, "effective_density_of_conduction_states_at_300_K_per_cm3": 7.7e+18, "conduction_bottom_at": "Γ", "distance_to_the_next_conduction_band_of_its_spin_eV": 0.6, "distance_to_the_conduction_bottom_of_the_other_spin_eV": 0.31, "hole_mass_mₑ": "over 50", "hole_masses_by_direction_mₑ": {"along c": "over 50", "along a": "over 50", "along b": "over 50"}, "hole_density_of_states_mass_mₑ": 34, "effective_density_of_valence_states_at_300_K_per_cm3": 5e+21, "valence_top_at": "zone-boundary point k = (0.5, 0.5, 0)", "distance_to_the_next_valence_band_of_its_spin_eV": 0.0, "distance_to_the_valence_top_of_the_other_spin_eV": "over 3"}, "ground_state": {"method": "r²SCAN", "program": "dft", "energy_above_hull_meV_per_atom": 26, "magnetic_order": "ferromagnetic"}, "notes_on_the_results": {"notes": ["Holes, whose edge lies at the zone-boundary point k = (0.5, 0.5, 0): 330 mₑ along c, 560 along a and 620 along b, with a harmonic mean of 470. Their density-of-states mass, that of one band with both spins which would hold as many carriers as all their valleys do, is 34.1 mₑ. At the edge's own wavevector, the next band of its spin lies 0.02 eV lower. Among the states within 0.1 eV of the edge, that vertical distance falls to zero. The other spin's edge lies about 4.12 eV lower.", "HSE06 puts the valence top at Γ, so the holes' masses may differ from these.", "The gap of these bands, 0.40 eV, is well under HSE06's, 2.33, so their edges may be other states than the real ones, or have other shapes.", "The remaining notes are on the crystal's structure and ground state.", "Going by its formulas, the lowest mixture of competing phases holds more trivalent Eu than the crystal does. r²SCAN binds that ion too weakly, and so puts the crystal too low against that mixture."]}, "run_times": {"this_property": ["r²SCAN single point with band energies, 8 runs (36 atoms, 96 k-points, spin-polarised): from 51 s (bands at 1 k-point) to 6.5 min (bands at 160 k-points) on 16 vCPUs (AMD EPYC), summing to 33 min.", "BoltzTraP2, band interpolation and Boltzmann transport (36 atoms, 72 bands, 159 irreducible k-points): 8 s on 4 vCPUs (AMD EPYC).", "Together these used 8.8 vCPU-hours."]}}